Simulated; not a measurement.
{"fragment": "PtF6", "formula": "PtF6", "covered_by": "Cl*, 9 in the cell, or 5.7 a nm²", "face": "PtSi(011)", "about": "Part of a network of reactions for the thermal atomic layer deposition of PtSi on itself. The slab was cut from the crystal at rev-vdW-DF2's lattice (a = 5.657, b = 3.626, c = 5.967 Å), and is 8.2 Å thick, with its lowest 50% of atoms held and Si outermost. In rev-vdW-DF2 it had the lowest surface energy of 37 endings of 9 low-index faces that aren't polar, each in its smallest cell, at chemical potentials midway between those of the film's equilibria with its two neighbouring solids. In rev-vdW-DF2's tests of this slab with Cl, CO and an adatom, a finer k-mesh than the energies' moved an energy of adsorption by up to 0.02 eV (1.4%), and more held layers by 0.11 eV (9.7%), where the percentages are of those energies' mean size.", "method": "Plane-wave PAW DFT in our DFT code. rev-vdW-DF2 made the structures and vibrations, from starts that learned potentials proposed, and r²SCAN+rVV10, optB88-vdW and RPBE are single points on those structures. optB88-vdW is close kin to rev-vdW-DF2, so their agreement shows little. RPBE has no dispersion, so it binds large fragments too weakly, to the slab and to each other. A star marks what is adsorbed. Energies are electronic, with no zero-point energy unless they say so. PET-MAD ran with D3 dispersion. The slab is Pt48Si48, with its lowest 48 atoms held, in a cell of 1.58 nm² by 25 Å, with a dipole correction. Its k-mesh is 2×2 shifted for structures and 2×2 shifted for energies, which are extrapolated from a Gaussian smearing of 0.2 eV. Each energy had a search for lower electronic states. rev-vdW-DF2's also tested for a magnet, and the other methods have spin only where it found one. In a bond or a structure the slab's atoms are marked (s) and the layer's (l), and z is from the slab's highest atom under the layer alone. Atoms count as bonded within 1.22 times the sum of their covalent radii plus 0.1 Å, and hollows of different stacking aren't told apart. Wavenumbers are with the slab held still, so by the reduced mass the stretch of a bond to one of its atoms is too low, by up to about half where that atom is much the lighter. The layer is held still too, so the stretch of a heavy atom's bond to one of its light atoms can be several times too low. The layer's copies are spectators, and whatever the equation names is added to them. Every structure has that same count, which stay whole on the slab but are arranged anew, and its energy is taken against the layer alone, as its own search arranged it, which needn't be the lowest way. What is added can squeeze the spectators into the rest of a small cell, which can cost more than on a wide face at this coverage. Only a metal atom that is added, bare or in a complex, may bond to spectators, and not if one of its ligands is their like. Any other bond to one counts as another species, and so as another step. Whether such a layer would form, or last at a process's temperature, isn't tested here.", "the_layer_alone_in_rev-vdW-DF2": {"copies_by_their_bonds": {"Cl to 1 Si": 8, "Cl to 1 Pt and 1 Si": 1}}, "known_errors": ["Against 9 binding energies of H, O and small molecules on Ru, Rh and Ir, derived from measurements, the mean absolute error was 0.33 eV (29% of the mean size) in rev-vdW-DF2, 0.49 (43%) in r²SCAN+rVV10, 0.33 (29%) in optB88-vdW and 0.29 (25%) in RPBE. In rev-vdW-DF2, all of them were too strong. RPBE's error is mostly that of NH₃ and two alkanes, which it binds too weakly or not at all. In rev-vdW-DF2, 7 differences between them of over 0.2 eV (0.61 on average) were 25% off, and 100% had the right sign. So rev-vdW-DF2 missed our pass mark (0.2 eV and 25%, with differences under 50% off and 85% right in sign). Trends between faces are barely tested. No measured case had a halogen, a precursor or a large ligand, or was on Mo or a compound.", "In all 26 whole reactions that were checked against tabulated enthalpies (of metal halides, carbonyls and RuO₄), all four methods put the way from the gaseous precursor to the film too far uphill, by a mean 1.6 to 1.9 eV a molecule (47% to 57% of the mean size). Their spread doesn't show this error, and how it's shared among the steps is unknown.", "That check is of clean faces. Among spectators only two values were checked, water's binding among O on Ru and CO's barrier to burning among O on Rh (with 0.44 of a layer, against the measured 0.5), and the mean absolute error was 0.18 eV (20% of the mean size) in rev-vdW-DF2, 0.33 (37%) in r²SCAN+rVV10, 0.18 (21%) in optB88-vdW and 0.27 (30%) in RPBE. These are too few for a pass.", "A lower arrangement may exist. A fragment that is no step's reactant has seldom had such a start.", "Of 161 random states and tops on covered faces, a search twice as long from another seed found one lower by over 0.1 eV for 29 (18%), by 1.12 eV at most, and only a higher one for 25. It found one for 1 of the 2 that had none.", "In 14 random cases with no spin in the narrower cells, VASP's r²SCAN+rVV10 gave the saddles' heights over their two ends within 0.008 eV of this program's on average (1.0% of their mean size), and 0.04 eV at worst."], "search": "The learned potential PET-MAD relaxed 112 starts, and then 64 changes to the lowest. The starts brought the free molecule down onto the layer or into a hole in it, or took its poses from the clean face, so a lower form may lie behind a barrier. Some were set aside, as one of the slab's atoms left its site (5 starts); it broke up (4 starts). Another learned potential relaxed the lowest again. DFT relaxed 5 of the proposed structures.", "reaction": "PtF6(g) → PtF6*", "its_energy_eV": {"covered": {"rev-vdW-DF2": -4.23, "r²SCAN+rVV10": -4.92, "optB88-vdW": -4.58, "RPBE": -2.75, "range": "2.17 eV, 53% of their mean size (0.69 eV without RPBE)", "signs": "agree"}, "clean": {"rev-vdW-DF2": -6.41, "r²SCAN+rVV10": -7.24, "optB88-vdW": -6.62, "RPBE": -5.53}}, "rise_from_the_clean_face_eV": {"rev-vdW-DF2": 2.18, "r²SCAN+rVV10": 2.32, "optB88-vdW": 2.04, "RPBE": 2.78, "range": "0.74 eV, 32% of their mean size (0.28 eV without RPBE)", "signs": "agree"}, "in_rev-vdW-DF2": {"bonded": "F to 1 Si (×2)", "bonded_on_the_clean_face": "F to 1 Si (×2)", "bonds_to_the_slab_Å": {"F4–Si(s)": [1.68], "F7–Si(s)": [1.73]}, "own_bonds_Å": {"Pt1–F2": 1.93, "Pt1–F3": 1.97, "Pt1–F4": 2.16, "Pt1–F5": 1.89, "Pt1–F6": 1.89, "Pt1–F7": 2.13}, "bader_charge_e": -1.82, "bader_charges_e": {"Pt1": 1.85, "F2": -0.54, "F3": -0.61, "F4": -0.79, "F5": -0.47, "F6": -0.47, "F7": -0.79}, "work_function_eV": {"the_layer_alone": 5.52, "with_it": 6.5}, "to_the_nearest_spectators_Å": ["F7–Cl(l) 2.89", "F4–Cl(l) 2.90", "F4–Cl(l) 2.92"], "structure_Å": "Pt1 0.00 0.00 2.78; F2 -0.11 1.74 3.60; F3 0.08 -1.69 1.78; F4 -2.00 0.29 2.03; F5 1.71 -0.28 3.52; F6 -0.92 -0.75 4.25; F7 1.04 0.75 1.08; Si(s) -2.79 -0.40 0.73; Si(s) 1.92 -0.09 -0.15; Cl(l) 3.40 -0.93 1.13; Cl(l) -2.90 -2.38 1.33; Cl(l) -4.78 0.25 1.14"}, "doubts": ["Some of these results are doubtful; see the notes after them."], "notes_on_the_results": {"doubts": ["PtF6*, with the layer, moves an atom of the slab by about 1.65 Å, so it doesn't simply lie on the face as that was cut.", "In rev-vdW-DF2 1 of 5 starts of PtF6* didn't stay as they were. The lowest of those became PtF4* + 2 F*, 1.69 eV below the given state, which may be short-lived.", "In rev-vdW-DF2 1 of 4 starts of PtF6* on the clean face didn't stay as they were. The lowest of those became Pt* + 6 F*, 9.68 eV below the given state, which may be short-lived.", "On PET-MAD 42 of 112 starts of PtF6* on the clean face broke up, so it may split as it lands. Its state is only the lowest that stayed whole."]}, "run_times": ["a search for a fragment's layers with the learned potential PET-MAD (120 atoms): 2,849 s on 16 vCPUs (AMD EPYC).", "anneals by molecular dynamics, and relaxations with a learned potential, and not DFT (105 atoms): 107 s on one shared H100.", "relaxations with a learned potential, and not DFT, 2 runs (105 to 112 atoms): 1 s each on one shared H100.", "rev-vdW-DF2 relaxation of a slab in our DFT code, 8 runs (105 to 112 atoms): 108 to 1,312 s each on 16 vCPUs (AMD EPYC, Intel Xeon).", "rev-vdW-DF2 single point on a slab in our DFT code, with a search for lower electronic states, 3 runs (105 to 112 atoms): 41 to 600 s each on 16 vCPUs (AMD EPYC, Intel Xeon).", "a search for a fragment's poses with the learned potential PET-MAD (103 atoms): 960 s on 16 vCPUs (AMD EPYC).", "a search for a fragment's poses among spectators with the learned potential PET-MAD (112 atoms): 1,112 s on 16 vCPUs (Intel Xeon).", "r²SCAN+rVV10 single point on a slab in our DFT code, with a search for lower electronic states, 2 runs (105 to 112 atoms): 194 to 196 s each on 16 vCPUs (AMD EPYC).", "optB88-vdW single point on a slab in our DFT code, with a search for lower electronic states, 2 runs (105 to 112 atoms): 55 to 70 s each on 16 vCPUs (AMD EPYC).", "RPBE single point on a slab in our DFT code, with a search for lower electronic states, 2 runs (105 to 112 atoms): 38 to 47 s each on 16 vCPUs (AMD EPYC, Intel Xeon).", "rev-vdW-DF2 force constants of an adsorbate by finite differences in our DFT code, 2 runs (112 atoms): 453 to 1,270 s each on 16 vCPUs (AMD EPYC, Intel Xeon)."]}